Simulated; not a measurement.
{"formula": "Nb3VS8", "space_group": "R-3m", "property": "magnetic ground state among collinear orders", "method": {"name": "r²SCAN+rVV10", "program": "dft", "known_error": "On metals of V to Ni other than oxides and halides in our tests, it told rightly whether a magnet has a net moment or is an antiferromagnet in 82 of 96, made strong magnets' net moments 14% too large on average, and gave moments to 13 of 22 that have no magnetic order. Its competing phases and elements may have used any of our builds. Put on one zero, their energies agreed within 0.13 meV per atom in nine of ten, but about one magnetic run in fifty ended in another state."}, "notes": ["The moments are spins alone, and a site's is that within a sphere whose radius is about 0.4 of its atom's shortest bond.", "Plain r²SCAN's moments in the antiferromagnetic metals that we tested were about right where the measured ones are large, but 1 to 2 μB too high where those are about 2 μB or less. Plain r²SCAN also gives moments, small or large, to many metals that have no magnetic order.", "Without a U, r²SCAN+rVV10 can turn an insulating sulfide or selenide with moments into a metal, as r²SCAN did GaV₄S₈ in our tests, though most such metals had no gap in HSE06 either."], "caution": "Some of these results are doubtful; see the notes after them.", "structure": {"cell": {"a": 6.748, "c": 18.057}, "sites": [["Nb", "9d", 0.5, 0, 0.5], ["V", "3b", 0, 0, 0.5], ["S", "6c", 0, 0, 0.2511], ["S", "18h", 0.164, 0.836, 0.582]], "relaxed_in": "r²SCAN+rVV10", "starting_structure": "a calculated one from the Alexandria database"}, "values": {"magnetic_order": "antiferromagnetic", "kind_of_order_is_decided_in_this_method": true, "net_moment_μB_per_formula_unit": 0.0, "site_moments_μB": {"Nb": [0.07, -0.07, 0.0], "V": [1.55, -1.55]}, "list_of_orders": [{"order": "the ground state's order (spins opposed in 2/3 of the V–V pairs at 6.75 Å and 2/3 at 7.17 Å)", "energy_meV_per_magnetic_atom": -29}, {"order": "spins opposed in 2/3 of the V–V pairs at 6.75 Å and 1/3 at 7.17 Å", "energy_meV_per_magnetic_atom": -21}, {"order": "parallel spins", "energy_meV_per_magnetic_atom": 0}, {"order": "spins opposed in none of the V–V pairs at 6.75 Å and all at 7.17 Å", "energy_meV_per_magnetic_atom": 13.6}]}, "ground_state": {"method": "r²SCAN+rVV10", "program": "dft", "energy_above_hull_meV_per_atom": 64}, "notes_on_the_results": {"notes": ["By their coarse meshes of k-points, the list's energies can be several meV off.", "Spins are opposed in 2/3 of the V–V pairs at 6.75 Å and in 2/3 at 7.17 Å. The spins form alternating (012) layers, 4.9 Å apart. With its spins parallel, the net moment is 2.41 μB per formula unit, which counts the spin outside the spheres too.", "This is the lowest state found from 11 collinear starts. The list's distances and energies, per V, are from rougher runs with fewer k-points, on the structure relaxed from parallel spins. With the two compared states relaxed and with the full k-points, this state lies 22 meV per V below parallel spins. The list leaves out the state without moments, which lies at +375.", "By our own fit to the orders' energies, the V–V pairs at 6.75 Å favour opposed spins, yet this order has 1/3 of them parallel. So a non-collinear order, which this search leaves out, is likely to be lower."]}}